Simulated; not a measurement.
{"formula": "CuAuF6", "space_group": "P2_1/c", "property": "phonon spectrum", "method": {"name": "harmonic phonons by finite displacements in r²SCAN", "program": "The DFT code for the forces and phonopy 4.13 for the dynamical matrices, with our own scripts for the force constants, their interpolation and the sums", "known_error": "In our tests of r²SCAN on magnetic insulators, mostly with a U, the highest optical frequency at Γ, without any longitudinal shift, was typically 1% from the measured one and at worst 35% (17 crystals), and the entropy, which lacks the spins' part, up to 22% too low (4). Those tests had phonopy's usual interpolation, and not this one, which hasn't been tested against measurement. It's least sure for the softest sound waves, which it can make too stiff or too soft, and so for the displacements, above all in layers, chains or molecules."}, "notes": ["The force constants are from frozen waves at 8 distinct wavevectors, on a superlattice that is at least 10 Å across. One further wave was calculated apart, and the interpolation doesn't use it.", "The LO–TO splitting is from Born charges and ε∞ found by perturbation theory with PBEsol+U, on the crystal as relaxed in PBEsol+U, with a U of 2.5 eV on Au and 7 eV on Cu, so the longitudinal modes and the highest frequency are less sure than the rest.", "The optical frequencies at Γ are without the shift of the longitudinal modes.", "The sums over the modes are given whether or not the crystal survives to each temperature, and leave out anharmonicity, thermal expansion and the spins' part.", "The forces are those of its calculated ferrimagnetic order at 0 K.", "An instability between the calculated wavevectors could be missed, as could a weak one to a uniform strain.", "The Debye temperature is that of a Debye spectrum with the same mean frequency, and can lie far from the usual one, which rests on the sound waves.", "Wavevectors q are in the reciprocal axes of the conventional cell.", "The values leave out spin–orbit coupling.", "The remaining notes are on the crystal's structure and ground state.", "r²SCAN can choose the wrong magnetic order, or give one to a crystal that really has none."], "caution": "The crystal's structure or ground state is in some doubt; see the notes after the results.", "values": {"has_imaginary_modes": false, "highest_frequency_cm-1": 587, "optical_frequencies_at_gamma_cm-1": [63, 66, 98, 100, 102, 110, 127, 158, 164, 168, 174, 176, 180, 184, 191, 195, 197, 198, 206, 214, 220, 223, 225, 227, 250, 255, 262, 312, 314, 315, 328, 328, 328, 340, 344, 344, 348, 423, 434, 517, 519, 522, 524, 525, 526], "highest_longitudinal_frequency_at_gamma_cm-1": 587, "frequencies_at_zone_boundary_cm-1": {"q = (0, 0, 1/2)": [34, 34, 37, 37, 84, 84, 114, 114, 129, 129, 156, 156, 158, 158, 172, 172, 188, 188, 195, 195, 211, 211, 219, 219, 223, 223, 254, 254, 268, 268, 299, 299, 322, 322, 328, 328, 345, 345, 391, 391, 464, 464, 498, 498, 523, 523, 526, 526], "q = (0, 1/2, 0)": [50, 50, 78, 78, 106, 106, 117, 117, 123, 123, 148, 148, 158, 158, 171, 171, 175, 175, 197, 197, 202, 202, 211, 211, 238, 238, 263, 263, 277, 277, 293, 293, 305, 305, 328, 328, 355, 355, 451, 451, 465, 465, 476, 476, 519, 519, 520, 520], "q = (1/2, 0, 1/2)": [52, 52, 79, 79, 100, 100, 116, 116, 121, 121, 140, 140, 153, 153, 171, 171, 177, 177, 198, 198, 212, 212, 224, 224, 226, 226, 267, 267, 274, 274, 285, 285, 310, 310, 330, 330, 356, 356, 450, 450, 467, 467, 479, 479, 518, 518, 520, 520], "q = (1/2, 1/2, 1/2)": [65, 65, 66, 66, 98, 98, 102, 102, 121, 121, 158, 158, 165, 165, 171, 171, 172, 172, 201, 201, 207, 207, 214, 214, 224, 224, 227, 227, 256, 256, 324, 324, 328, 328, 331, 331, 336, 336, 347, 347, 423, 423, 518, 518, 522, 522, 524, 524], "q = (1/2, 0, 0)": [68, 77, 83, 96, 101, 110, 110, 111, 113, 119, 136, 139, 155, 158, 159, 162, 168, 186, 193, 197, 199, 216, 223, 226, 252, 255, 270, 273, 276, 283, 285, 287, 291, 293, 316, 317, 448, 449, 450, 453, 462, 463, 466, 466, 485, 487, 531, 531], "q = (1/2, 1/2, 0)": [74, 74, 76, 76, 94, 94, 119, 119, 125, 125, 145, 145, 152, 152, 162, 162, 190, 190, 192, 192, 208, 208, 218, 218, 226, 226, 240, 240, 268, 268, 292, 292, 334, 334, 339, 339, 340, 340, 378, 378, 459, 459, 496, 496, 522, 522, 524, 524], "q = (0, 1/2, 1/2)": [77, 77, 93, 93, 100, 100, 114, 114, 115, 115, 141, 141, 160, 160, 165, 165, 181, 181, 183, 183, 204, 204, 219, 219, 259, 259, 272, 272, 282, 282, 285, 285, 292, 292, 314, 314, 449, 449, 453, 453, 462, 462, 465, 465, 483, 483, 532, 532]}, "dispersion_cm-1": {"(ζ, 0, 0)": {"ζ = 0": [0, 0, 0, 63, 66, 98, 100, 102, 110, 127, 158, 164, 168, 174, 176, 180, 187, 191, 195, 197, 198, 206, 220, 220, 223, 225, 227, 250, 255, 262, 312, 314, 323, 328, 328, 329, 340, 344, 344, 348, 423, 434, 517, 520, 523, 524, 525, 580], "ζ = 1/4*": [48, 49, 60, 77, 78, 82, 112, 114, 128, 134, 145, 145, 151, 162, 164, 178, 180, 181, 193, 199, 213, 214, 220, 220, 228, 238, 253, 259, 265, 265, 296, 299, 305, 318, 319, 325, 382, 391, 394, 396, 439, 458, 496, 505, 507, 512, 530, 556], "ζ = 1/2": [68, 77, 83, 96, 101, 110, 110, 111, 113, 119, 136, 139, 155, 158, 159, 162, 168, 186, 193, 197, 199, 216, 223, 226, 252, 255, 270, 273, 276, 283, 285, 287, 291, 293, 316, 317, 448, 449, 450, 453, 462, 463, 466, 466, 485, 487, 531, 531]}, "(0, ζ, 0)": {"ζ = 0": [0, 0, 0, 63, 66, 98, 100, 102, 110, 127, 159, 164, 169, 174, 177, 180, 184, 191, 195, 197, 200, 206, 214, 220, 223, 225, 236, 250, 255, 262, 312, 315, 317, 328, 328, 330, 340, 344, 347, 348, 423, 434, 517, 519, 522, 525, 526, 587], "ζ = 1/4*": [23, 47, 52, 78, 83, 84, 108, 111, 122, 136, 149, 153, 158, 169, 171, 179, 184, 190, 191, 200, 201, 205, 209, 212, 228, 241, 243, 257, 262, 269, 299, 303, 316, 317, 318, 338, 341, 358, 388, 395, 438, 454, 506, 508, 518, 519, 524, 561], "ζ = 1/2": [50, 50, 78, 78, 106, 106, 117, 117, 123, 123, 148, 148, 158, 158, 171, 171, 175, 175, 197, 197, 202, 202, 211, 211, 238, 238, 263, 263, 277, 277, 293, 293, 305, 305, 328, 328, 355, 355, 451, 451, 465, 465, 476, 476, 519, 519, 520, 520]}, "(0, 0, ζ)": {"ζ = 0": [0, 0, 0, 63, 66, 98, 100, 102, 110, 127, 158, 164, 168, 174, 176, 181, 185, 191, 195, 197, 198, 207, 220, 220, 223, 227, 227, 250, 255, 262, 312, 314, 320, 328, 328, 329, 340, 344, 344, 348, 423, 434, 517, 522, 524, 525, 526, 574], "ζ = 1/4*": [16, 18, 48, 53, 55, 99, 105, 111, 117, 137, 150, 152, 165, 170, 176, 177, 187, 189, 193, 197, 202, 210, 220, 220, 223, 229, 242, 252, 261, 261, 298, 316, 317, 323, 326, 336, 342, 347, 365, 376, 429, 446, 513, 522, 524, 525, 525, 546], "ζ = 1/2": [34, 34, 37, 37, 84, 84, 114, 114, 129, 129, 156, 156, 158, 158, 172, 172, 188, 188, 195, 195, 211, 211, 219, 219, 223, 223, 254, 254, 268, 268, 299, 299, 322, 322, 328, 328, 345, 345, 391, 391, 464, 464, 498, 498, 523, 523, 526, 526]}}, "density_of_states": {"bin_width_cm-1": 40, "percent_of_modes": [1, 7, 9, 12, 12, 13, 9, 8, 6, 4, 3, 4, 7, 5, 0]}, "mean_frequency_cm-1": 258, "mean_frequency_by_element_cm-1": {"Cu": 261, "Au": 158, "F": 274}, "debye_temperature_of_the_mean_frequency_K": 495, "widest_gap_cm-1": 0, "zero_point_energy_meV_per_atom": 48.0, "vibrational_free_energy_meV_per_atom": {"50 K": 48, "100 K": 45, "200 K": 32, "298 K": 10, "600 K": -97, "1000 K": -298}, "vibrational_entropy_J_per_K_mol_atoms": {"50 K": 2.1, "100 K": 7.2, "200 K": 17.6, "298 K": 25.6, "600 K": 41.6, "1000 K": 54.0}, "isochoric_heat_capacity_J_per_K_mol_atoms": {"50 K": 4.3, "100 K": 11.0, "200 K": 18.5, "298 K": 21.5, "600 K": 24.0, "1000 K": 24.6}, "isochoric_specific_heat_at_298_K_J_per_g_K": 0.458, "mean_on_site_force_constant_N_per_m": {"Cu": 308, "Au": 473, "F": 106}, "rms_displacement_along_one_axis_at_298_K_Å": {"Cu": 0.08, "Au": 0.077, "F": 0.121}, "rms_displacement_along_one_axis_at_0_K_Å": {"Cu": 0.038, "Au": 0.03, "F": 0.066}, "rms_displacement_by_axis_at_298_K_Å": {"Cu": {"a": 0.08, "b": 0.078, "c": 0.081}, "Au": {"a": 0.077, "b": 0.076, "c": 0.078}, "F": {"a": 0.118, "b": 0.123, "c": 0.12}}}, "structure": {"cell": {"a": 5.206, "b": 5.466, "c": 9.181, "beta": 124.49}, "sites": [["Cu", "2a", 0, 0, 0], ["Au", "2d", 0.5, 0, 0.5], ["F", "4e", 0.1308, 0.0236, 0.2406], ["F", "4e", 0.2358, 0.7067, 0.0544], ["F", "4e", 0.3533, 0.1871, 0.0541]], "relaxed_in": "r²SCAN", "starting_structure": "a calculated one from the Alexandria database"}, "ground_state": {"method": "r²SCAN", "program": "dft", "energy_above_hull_meV_per_atom": 44, "magnetic_order": "ferrimagnetic"}, "notes_on_the_results": {"notes": ["For the interpolation, each force constant, apart from the dipoles' part, which is summed by Ewald's method, is shared among its pair's periodic images, with weights that fall as the seventh power of their distance, and the shares are then adjusted to meet Born and Huang's conditions of rotational invariance and zero stress. That leaves the modes at the superlattice's own wavevectors as they were calculated.", "Calculated apart, the lowest mode is 24 cm⁻¹ at q = (1/8, 0, −1/4), where the interpolation gives 26.", "The zone's boundary is listed only where a wave doubles the cell. The softest mode there has 52% of its kinetic energy on Au, 31% on F and 16% on Cu, and moves the atoms mostly along b.", "The spectrum has no gap wider than 6 cm⁻¹.", "The dispersion's lines are in the reciprocal axes of the conventional cell, and run from Γ up to the wave that doubles the primitive cell. A point with * is interpolated, which is least sure for the lowest branches, and can make a real mode imaginary, or an imaginary one real. At ζ = 0 the longitudinal modes have their shift for that direction.", "The remaining notes are on the crystal's structure and ground state.", "Without a U, the gap in r²SCAN of a compound with moments on an open d shell can be several times too narrow."]}, "run_times": {"this_property": ["r²SCAN single point, 132 runs (spin-polarised): from 18 s (16 atoms, 256 k-points) to 16 min (128 atoms, 32 k-points) on 16 vCPUs, summing to 6.1 h.", "PBEsol+U single point, 8 runs (16 atoms, spin-polarised): from 7 s (24 k-points, light settings) to 16 s (48 k-points) on 4 vCPUs (AMD EPYC), summing to 95 s.", "PBEsol+U single point, 2 runs (16 atoms, spin-polarised): 12 s (192 k-points) and 14 s (200 k-points) on 16 vCPUs (AMD EPYC).", "PBEsol+U search for the lowest filling of the orbitals, 2 runs (16 atoms, 12 k-points, spin-polarised, light settings): 6 to 94 s each on 4 vCPUs (AMD EPYC).", "PBEsol+U relaxation (16 atoms, 200 k-points, spin-polarised, 13 steps): 1.9 min on 16 vCPUs (Intel Xeon).", "PBEsol+U single point with band energies, 2 runs (16 atoms, 200 k-points, spin-polarised): 29 s (bands at 181 k-points) and 41 s (bands at 16 k-points) on 16 vCPUs (Intel Xeon).", "PBEsol+U DFPT permittivity and Born charges with their ground state (16 atoms, 96 k-points, further k-points of its own for the field's response, spin-polarised): 75 s on 16 vCPUs (Intel Xeon).", "phonopy, phonon spectrum and thermal properties from given force constants (16 atoms): 5 s on 4 vCPUs (AMD EPYC).", "phonopy, phonon spectrum and thermal properties from given force constants (16 atoms): 38 s on 1 vCPU (Intel Xeon).", "phonopy, phonon density of states from given force constants (16 atoms): 12 s on 1 vCPU (Intel Xeon).", "phonopy, phonon dispersion from given force constants (16 atoms): 1 s on 1 vCPU (Intel Xeon).", "Together these used 98 vCPU-hours."]}}